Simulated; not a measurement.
{"series": "Permittivity and gap: a (111) superlattice of perovskite CaTiO₃ and another oxide, with 1 and 1 planes of cations in turn, stress-free", "what_changes": "that oxide", "about": "These values are gathered from the members' own records, and the series may have further members that aren't given here. A pair of members is compared in the methods that have both. The methods disagree on it if two put it in opposite orders, each by more than any stated margin, and it's otherwise too close to tell if one is within that margin. Signs are counted likewise. A percentage is null where the mean size is within the margin. Agreement between methods doesn't show that they're right.", "quantities": [{"quantity": "1000 over the static permittivity normal to the layers", "methods_and_checks": ["DFT in VASP at 0 K, in small ordered cells, from structures that the learned potential PET-MAD proposed. Each functional has its own relaxations. A ferroelectric cell's permittivity is that of one frozen domain. So a dopant or strain that makes it more polar can lower it here, and yet raise it at room temperature, by bringing the Curie point nearer. No such permittivity has a check against measurements. Of the checks against measurements that bear on such cells, r²SCAN+rVV10 passed 2 and missed 2, as the members' records say. None was of a superlattice. Undoped CaTiO₃'s permittivity in r²SCAN+rVV10 is about 290 to 590 along its axes, against a measured 170 at room temperature (quoted by Železný and others)."], "members": [{"member": "CaHfO₃", "r²SCAN+rVV10": 22.3, "PBEsol": 19.5, "LDA": 22.7}, {"member": "CaZrO₃", "r²SCAN+rVV10": 18.3, "PBEsol": 16.3, "LDA": 20.1}], "agreement": {"margin": 0.4, "all methods": {"on_each_member's_sign": {"agree": 2, "disagree": 0}, "on_each_pair's_order": {"agree": 1, "disagree": 0}}, "PBEsol against r²SCAN+rVV10": {"on_each_member's_sign": {"agree": 2, "disagree": 0}, "on_each_pair's_order": {"agree": 1, "disagree": 0}, "mean_difference": -2.4, "mean_absolute_difference_as_percent_of_the_mean_size": 11.8, "mean_absolute_difference_in_changes_between_members_as_percent_of_their_mean_size": 20.0}, "LDA against r²SCAN+rVV10": {"on_each_member's_sign": {"agree": 2, "disagree": 0}, "on_each_pair's_order": {"agree": 1, "disagree": 0}, "mean_difference": 1.1, "mean_absolute_difference_as_percent_of_the_mean_size": 5.4, "mean_absolute_difference_in_changes_between_members_as_percent_of_their_mean_size": 35.0}}}, {"quantity": "1000 over the mean static permittivity", "methods_and_checks": ["DFT in VASP at 0 K, in small ordered cells, from structures that the learned potential PET-MAD proposed. Each functional has its own relaxations. A ferroelectric cell's permittivity is that of one frozen domain. So a dopant or strain that makes it more polar can lower it here, and yet raise it at room temperature, by bringing the Curie point nearer. No such permittivity has a check against measurements. Of the checks against measurements that bear on such cells, r²SCAN+rVV10 passed 2 and missed 2, as the members' records say. None was of a superlattice. Undoped CaTiO₃'s permittivity in r²SCAN+rVV10 is about 290 to 590 along its axes, against a measured 170 at room temperature (quoted by Železný and others)."], "members": [{"member": "CaHfO₃", "r²SCAN+rVV10": 22.4, "PBEsol": 19.8, "LDA": 23.0}, {"member": "CaZrO₃", "r²SCAN+rVV10": 17.8, "PBEsol": 15.9, "LDA": 19.9}], "agreement": {"margin": 0.4, "all methods": {"on_each_member's_sign": {"agree": 2, "disagree": 0}, "on_each_pair's_order": {"agree": 1, "disagree": 0}}, "PBEsol against r²SCAN+rVV10": {"on_each_member's_sign": {"agree": 2, "disagree": 0}, "on_each_pair's_order": {"agree": 1, "disagree": 0}, "mean_difference": -2.25, "mean_absolute_difference_as_percent_of_the_mean_size": 11.2, "mean_absolute_difference_in_changes_between_members_as_percent_of_their_mean_size": 15.2}, "LDA against r²SCAN+rVV10": {"on_each_member's_sign": {"agree": 2, "disagree": 0}, "on_each_pair's_order": {"agree": 1, "disagree": 0}, "mean_difference": 1.35, "mean_absolute_difference_as_percent_of_the_mean_size": 6.7, "mean_absolute_difference_in_changes_between_members_as_percent_of_their_mean_size": 32.6}}}, {"quantity": "the permittivity between fields of ±1 MV/cm normal to the layers", "methods_and_checks": ["DFT in VASP at 0 K, in small ordered cells, from structures that the learned potential PET-MAD proposed. Each functional has its own relaxations. Of the checks against measurements that bear on such cells, r²SCAN+rVV10 passed none and missed 1, as the members' records say. None was of a superlattice."], "members": [{"member": "CaHfO₃", "r²SCAN+rVV10": 44.6, "PBEsol": 50.8, "LDA": 43.8}, {"member": "CaZrO₃", "r²SCAN+rVV10": 54.1, "PBEsol": 60.8, "LDA": 50.1}], "agreement": {"margin": 1.5, "all methods": {"on_each_member's_sign": {"agree": 2, "disagree": 0}, "on_each_pair's_order": {"agree": 1, "disagree": 0}}, "PBEsol against r²SCAN+rVV10": {"on_each_member's_sign": {"agree": 2, "disagree": 0}, "on_each_pair's_order": {"agree": 1, "disagree": 0}, "mean_difference": 6.45, "mean_absolute_difference_as_percent_of_the_mean_size": 13.1, "mean_absolute_difference_in_changes_between_members_as_percent_of_their_mean_size": 5.3}, "LDA against r²SCAN+rVV10": {"on_each_member's_sign": {"agree": 2, "disagree": 0}, "on_each_pair's_order": {"agree": 1, "disagree": 0}, "mean_difference": -2.4, "mean_absolute_difference_as_percent_of_the_mean_size": 4.9, "mean_absolute_difference_in_changes_between_members_as_percent_of_their_mean_size": 33.7}}}, {"quantity": "the gap, in eV", "methods_and_checks": ["DFT in VASP at 0 K, in small ordered cells, from structures that the learned potential PET-MAD proposed. Each functional has its own relaxations, but for the hybrids and any G₀W₀, which are on the r²SCAN+rVV10 structures. Of the checks against measurements that bear on such cells, HSE06 passed 1 and missed none, as the members' records say. None was of a superlattice."], "members": [{"member": "CaHfO₃", "r²SCAN+rVV10": 3.49, "PBEsol": 3.04, "LDA": 3.04, "HSE06": 4.68, "dielectric-dependent hybrid": 4.87}, {"member": "CaZrO₃", "r²SCAN+rVV10": 3.45, "PBEsol": 2.99, "LDA": 3.0, "HSE06": 4.62, "dielectric-dependent hybrid": 4.76}], "agreement": {"margin": 0.02, "all methods": {"on_each_member's_sign": {"agree": 2, "disagree": 0}, "on_each_pair's_order": {"agree": 1, "disagree": 0}}, "PBEsol against r²SCAN+rVV10": {"on_each_member's_sign": {"agree": 2, "disagree": 0}, "on_each_pair's_order": {"agree": 1, "disagree": 0}, "mean_difference": -0.455, "mean_absolute_difference_as_percent_of_the_mean_size": 13.1, "mean_absolute_difference_in_changes_between_members_as_percent_of_their_mean_size": 25.0}, "LDA against r²SCAN+rVV10": {"on_each_member's_sign": {"agree": 2, "disagree": 0}, "on_each_pair's_order": {"agree": 1, "disagree": 0}, "mean_difference": -0.45, "mean_absolute_difference_as_percent_of_the_mean_size": 13.0, "mean_absolute_difference_in_changes_between_members_as_percent_of_their_mean_size": 0.0}, "HSE06 against r²SCAN+rVV10": {"on_each_member's_sign": {"agree": 2, "disagree": 0}, "on_each_pair's_order": {"agree": 1, "disagree": 0}, "mean_difference": 1.18, "mean_absolute_difference_as_percent_of_the_mean_size": 34.0, "mean_absolute_difference_in_changes_between_members_as_percent_of_their_mean_size": 50.0}, "dielectric-dependent hybrid against r²SCAN+rVV10": {"on_each_member's_sign": {"agree": 2, "disagree": 0}, "on_each_pair's_order": {"agree": 1, "disagree": 0}, "mean_difference": 1.34, "mean_absolute_difference_as_percent_of_the_mean_size": 38.8, "mean_absolute_difference_in_changes_between_members_as_percent_of_their_mean_size": 175.0}}}]}